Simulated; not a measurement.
{"formula": "HgTe", "space_group": "P3_221", "property": "doping limits", "method": {"name": "r²SCAN+rVV10 supercells of the charged native defects, at one k-point, corrected for their size, and set against HSE06's band edges", "program": "VASP 6.6.1, with our DFT code for the band edges and the permittivity, and pydefect 0.10.1 for the correction", "known_error": "Where two crystals' limits differed by 0.75 eV or more, the one with the lower value had reached the higher measured carrier density in 26 of 26 p-type pairs, mostly against three oxides, and 36 of 47 n-type ones, and in wide gaps the limits can be too hopeful by 0.7 eV or more."}, "notes": ["The limits are from vacancies of Hg and Te; interstitial Hg and Te; the antisites Te on Hg and Hg on Te. Net charges are in brackets, with any spin. With its electrons paired, each is taken at its usual charges, or, if it has none, at growing charges of both signs, up to one that is too great for it, and beyond 4 only as far as its ions' full charges lead. Unpaired electrons are tried where one of those states has a level for them. A listed state needn't be the defect's stable one anywhere in the gap, and at a high charge may include carriers that the host traps beside it. The supercell has 54 atoms, and its images lie 13.0 Å apart. There, at one mean-value k-point, away from Γ, VASP relaxed 27 defect structures with PBEsol, and then, with r²SCAN+rVV10, each defect's best at each charge that it held. A relaxation stops, often at its first step in the second functional, once it is predicted to gain under 4 meV more in the first or 8 meV in the second, and that gain is counted. One that runs out of steps may have up to 50 meV left. The size correction (after Kumagai and Oba) uses a static permittivity of 28 to 42 by axis.", "A limit is the Fermi level at which the first of these native defects costs nothing, and says nothing of whether a dopant dissolves or is shallow.", "The remaining notes are on the crystal's structure and ground state.", "Without spin–orbit coupling, a narrow gap in r²SCAN+rVV10 of a compound of Sb, Te, Hg or Tl can be too wide as well as too narrow."], "structure": {"cell": {"a": 4.558, "c": 10.284}, "sites": [["Hg", "3a", 0.3374, 0, "2/3"], ["Te", "3b", 0.4695, 0, "1/6"]], "relaxed_in": "r²SCAN+rVV10", "starting_structure": "a calculated one from the Materials Project"}, "values": {"host_band_gap_eV": 0.95, "p_type_limit_above_valence_band_eV": -0.04, "n_type_limit_below_conduction_band_eV": 0.09, "growth_for_these_limits": "the best for each doping"}, "ground_state": {"method": "r²SCAN+rVV10", "program": "our DFT code", "energy_above_hull_meV_per_atom": 9, "magnetic_order": "none"}, "notes_on_the_results": {"notes": ["Aligned by the mean electrostatic potential, HSE06's valence-band top lies 0.18 eV below r²SCAN+rVV10's, and its conduction-band bottom 0.11 eV above r²SCAN+rVV10's, whose gap is 0.66 eV with the supercell's settings. These values leave out spin–orbit coupling, which narrows the ground state's gap by 0.04 eV. The chemical potentials are bounded by the crystal's competing phases, calculated in our DFT code with r²SCAN+rVV10 at 0 K. Any lower form of its own formula is ignored.", "p-type limit: −0.04 eV, counted from the valence-band top into the gap, and so inside the band. Only with the Fermi level there would interstitial Hg (2+) cost nothing. By HSE06's edges that is too near the edge to tell whether p-type doping is hindered. This is in the growth that favours p-type doping most, with chemical potentials, counted from the elements at 0 K, of −0.31 eV for Hg and 0.00 eV for Te, in equilibrium with elemental Te.", "In that growth, with the Fermi level at the valence-band top, the formation energies, in the order in which the donors would pin it, are 0.07 eV for interstitial Hg (2+), 0.54 eV for Hg on Te (2+), 0.66 eV for the Te vacancy (2+), 0.89 eV for Te on Hg (2+), 0.78 eV for Te on Hg (+, spin 1/2), 1.07 eV for interstitial Hg (+, spin 1/2), 1.13 eV for Hg on Te (+, spin 1/2) and 1.73 eV for the Te vacancy (+, spin 1/2). Where a defect costs more at a greater charge, by these energies it never takes that charge with the Fermi level in the gap. Interstitial Hg (2+) has 2 Te at 2.72 Å and 2 Hg at 3.10 to 3.22 Å, and one Hg atom has moved 1.5 Å away from it.", "n-type limit: 0.09 eV, counted from the conduction-band bottom into the gap. With the Fermi level there, the Hg vacancy (2−) costs nothing. By HSE06's edges that is too near the edge to tell whether n-type doping is hindered. This is in the growth that favours n-type doping most, with chemical potentials, counted from the elements at 0 K, of 0.00 eV for Hg and −0.31 eV for Te, in equilibrium with elemental Hg.", "In that growth, with the Fermi level at the conduction-band bottom, the formation energies, in the order in which the acceptors would pin it, are −0.17 eV for the Hg vacancy (2−), 0.76 eV for Hg on Te (4−), 0.42 eV for Hg on Te (2−), 0.42 eV for the Te vacancy (2−), 0.65 eV for Hg on Te (3−, spin 1/2), 0.64 eV for the Te vacancy (−, spin 1/2), 0.72 eV for Hg on Te (−, spin 1/2) and 1.93 eV for interstitial Te (2−). Where a defect costs more at a greater charge, by these energies it never takes that charge with the Fermi level in the gap. Around the Hg vacancy (2−), its 4 nearest Te (at first 2.73 to 3.19 Å away) move by 0.1 to 0.3 Å inwards.", "Te on Hg (4+), Te on Hg (3+), Hg on Te (4+) and Hg on Te (3+) are left out, since each doesn't hold that charge here, and takes electrons from the valence band or from distant atoms. Interstitial Te (−) is left out, since it doesn't hold that charge here, and gives electrons to the conduction band or to distant atoms. Whether a defect holds a charge was tested only in PBEsol or r²SCAN, so a state that is left out might be held with the Fermi level between r²SCAN's band edge and HSE06's. Both limits lie beyond r²SCAN's own band edges, so such a state could pin the Fermi level sooner. A hole or an electron in a wide orbital that is made of a band's own states is taken to move with that band's edge from r²SCAN to HSE06. The formation energies above include that change, which is 0.11 eV for the Te vacancy (+, spin 1/2), 0.11 eV for interstitial Hg (+, spin 1/2), 0.35 eV for Te on Hg (2+) and 0.18 eV for Te on Hg (+, spin 1/2).", "The remaining notes are on the crystal's structure and ground state.", "The crystal lies 9 meV per atom above another structure of this formula, a measured one (COD 1537778) in space group F-43m."]}, "run_times": {"this_property": ["Our DFT code, r²SCAN single point, 2 runs (6 atoms): 9 s (75 k-points) and 18 s (243 k-points) on 4 vCPUs (Intel Xeon Platinum 8488C).", "Our DFT code, r²SCAN single point with band energies, 3 runs (6 atoms, 144 k-points): from 12 s (bands at 18 k-points) to 29 s (bands at 113 k-points) on 4 vCPUs, summing to 59 s.", "Our DFT code, HSE06 single point with band energies (6 atoms, 108 k-points, bands at 4 k-points): 56 s on 16 vCPUs (AMD EPYC).", "Our DFT code, r²SCAN DFPT Γ-point phonons, permittivity and Born charges with their ground state (6 atoms, 144 k-points, 576-point k-mesh for the density and further k-points of its own for the field's response): 76 s on 16 vCPUs (AMD EPYC).", "pydefect, finite-size charge corrections, 43 runs: 2 to 3 s each on 4 vCPUs, summing to 1.7 min.", "Its runs, timed or not, include those on the perfect crystal, and any on an element, but not those behind its hull of competing phases."]}}